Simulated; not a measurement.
{"formula": "Ti2O3", "space_group": "R-3c", "property": "relaxed structure and ground state", "method": {"name": "r²SCAN+rVV10", "program": "dft", "in_general": "The crystal is relaxed with density functional theory in a plane-wave PAW code, using r²SCAN+rVV10, with spin. That is r²SCAN, a meta-GGA functional, with the nonlocal rVV10 term for dispersion forces. DFT starts from a learned potential's guess (PET-MAD or PET-OMat) where that lies near the starting structure, and from the starting structure too where the guess goes far. A few collinear magnetic orders are tried wherever a moment survives, and the relaxation keeps the starting symmetry unless such an order lowers it. All this is at 0 K, for perfectly ordered crystals, without zero-point energy, spin–orbit coupling or a Hubbard U."}, "values": {"volume_Å3_per_atom": 10.25, "density_g_per_cm3": 4.66, "formation_energy_eV_per_atom": -3.223, "cohesive_energy_eV_per_atom": 6.9, "band_gap_eV": 0.0, "magnetic_order": "none"}, "structure": {"cell": {"a": 5.085, "c": 13.723}, "sites": [["Ti", "12c", 0, 0, 0.1557], ["O", "18e", 0.3148, 0, 0.25]], "relaxed_in": "r²SCAN+rVV10", "starting_structure": "a measured one from the Crystallography Open Database", "before_relaxation": {"space_group": "R-3c", "cell": {"a": 5.149, "c": 13.642}, "sites": [["Ti", "12c", 0, 0, 0.155], ["O", "18e", 0.317, 0, 0.25]]}}, "measured": ["Measured at an unlisted temperature: a = 5.149 Å and c = 13.642 Å (Zeitschrift für Kristallographie 117, 235, 1962; COD 9008082). The relaxed volume is 1.9% smaller. In the measured cell, the relaxed fractional coordinates put every atom within 0.02 Å of its measured place."], "notes_on_the_results": {"notes": ["Relaxed Ti₂O₃: space group R-3c, 10 atoms in the primitive cell, 10.25 Å³ per atom, 4.66 g/cm³", "Neighbours: Ti has 6 O (3 at 2.01 and 3 at 2.06 Å) [TiO₆ octahedron, angles 85 to 98°]. O has 4 Ti (2 at 2.01 and 2 at 2.06 Å). The shortest Ti–Ti distance is 2.59 Å.", "Formation energy: −3.223 eV per atom, from ω-Ti (space group P6/mmm, lower in r²SCAN+rVV10 than its usual form) and O₂ molecules.", "Cohesive energy: 6.90 eV per atom, from free atoms. The elements' own are Ti 4.92, O 2.85. The calculated values leave out spin–orbit coupling.", "Magnetism: no moments. No lower state came from starting with parallel or opposed spins.", "Band gap (r²SCAN+rVV10): none, as the valence and conduction bands overlap, by at least 0.37 eV. The density of states at the Fermi level, averaged over about 0.1 eV, is 0.22 per eV per atom."]}, "run_times": {"this_calculation": ["r²SCAN+rVV10 single point, 7 runs (10 atoms): from 3 s (6×6×6 k-mesh, light settings) to 32 s (6×6×6 k-mesh, spin-polarised, light settings) on 4 vCPUs (AMD EPYC), summing to 2.0 min.", "r²SCAN+rVV10 single point, 3 runs: from 4 s (10 atoms, 1,024 k-points) to 28 s (20 atoms, 108 k-points, spin-polarised, light settings) on 16 vCPUs (AMD EPYC), summing to 59 s.", "r²SCAN+rVV10 relaxation (10 atoms, 432 k-points, 6 steps): 9 s on 16 vCPUs (AMD EPYC).", "r²SCAN+rVV10 single point with band energies, 2 runs (10 atoms, 448 k-points): 6 s (bands at 247 k-points) and 9 s (bands at 782 k-points) on 16 vCPUs (AMD EPYC).", "r²SCAN+rVV10 single point with band energies (10 atoms, 448 k-points, bands at 10 k-points): 7 s on 4 vCPUs (AMD EPYC).", "Together these used 31 vCPU-minutes."]}}